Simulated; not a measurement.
{"material": "amorphous Si₈₁La₁₀B₉ oxynitride with 77% N", "family": "silicate glasses and oxynitrides", "design": {"base": "Si", "second": "La", "second_percent": 10, "third": "B", "third_percent": 9, "fourth": null, "fourth_percent": 0, "nitrogen": 77}, "nominal_atomic_percent": {"B": 3.79, "La": 4.21, "N": 44.59, "O": 13.32, "Si": 34.1}, "method": "One cell of this glass, which learned potentials quenched from the melt and DFT then relaxed. One cell's values scatter about the glass's. Springs kept the hot anions from pairing. So fast a quench leaves more disorder than a real glass has, and the composition may really crystallise or unmix. VASP then calculated the cells in r²SCAN+rVV10 at one k-point, without spin. A cell counts as relaxed if no force is over 0.15 eV/Å. A learned potential proposes how the ions follow a strain or a field, and directions in which it slides are pinned. That can leave one cell's modulus a fifth too high. The moduli are Voigt's averages, an upper bound. Neighbours are counted within 1.32 times the cation's usual distance to its three nearest anions, and their means are over the cations. The mean bond length averages each kind of bond's median. The formation energy is from the elements' crystals and molecules, whose runs had their own cutoff and k-meshes, with no correction. The electrons' responses are plain r²SCAN's. The spectrum is of independent electrons on a finer mesh, with the empty bands raised by HSE06's shift. Tauc's line is fitted where α is 30,000 to 200,000 per cm, and no gap is given where it ends well below the cells' lowest transitions. The index is at 633 nm, from ε∞ in a finite field, with that spectrum's dispersion.", "check_against_measurements": {"summary": "Against measurements on dense films and bulk glasses of oxides and oxynitrides, this method's mean error, and its root-mean-square error in a change, were: density 1% low and 5% (45 cases); Young's modulus 18% low and 21% (29 cases); index 1% high and 3% (34 cases); dielectric constant κ 3% low and 37% (76 cases); Tauc gap 13% low and 23% (31 cases, and 1 with no value). Over amorphous materials of all sorts, they were 1% high and 2% for 50 bond lengths, and 1% high and 13% for 53 coordination numbers. No formation energy or thermal conductivity was compared.", "properties": {"density": {"bar": "met", "least_change_taken_as_resolved": "12%"}, "Young's modulus": {"bar": "missed, with an error in a change of 21% (23% among films), against a bar of 11% and 64% for predicting no change", "least_change_taken_as_resolved": "26%"}, "refractive index": {"bar": "missed, with an error in a change of 4.1% among films, against a bar of 3.5% and 19% for predicting no change", "least_change_taken_as_resolved": "7%"}, "dielectric constant κ": {"bar": "missed, with an error in a change of 37% (45% among films), against a bar of 15% and 90% for predicting no change", "least_change_taken_as_resolved": "45%"}, "Tauc gap": {"bar": "missed, with an error in a change of 23%, against a bar of 9% and 39% for predicting no change", "least_change_taken_as_resolved": "26%"}, "mean bond length": {"bar": "missed, with an error in a change of 2.7% among films, against a bar of 2% and 22% for predicting no change", "least_change_taken_as_resolved": "4%"}, "mean coordination number": {"bar": "missed, with an error in a change of 13% (15% among films), against a bar of 10% and 69% for predicting no change", "least_change_taken_as_resolved": "17%"}}}, "atoms_in_the_cell": {"B": 4, "La": 4, "N": 44, "O": 14, "Si": 34}, "density_g_per_cm3": 3.248, "youngs_modulus_gpa": 145.163, "mean_coordination": 4.214, "mean_bond_length_angstrom": 1.848, "formation_energy_ev_per_atom": -1.504, "static_dielectric_constant": 9.412, "refractive_index": 1.944, "tauc_gap_ev": 4.638, "bulk_modulus_gpa": 100.859, "shear_modulus_gpa": 57.599, "electronic_dielectric_constant": 3.682, "hse06_gap_between_levels_at_gamma_ev": 4.192, "failures": [], "structure_from_the_learned_potential": {"cubic_cell_side_angstrom": 10.691, "positions_angstrom": {"B": [[3.953, 2.436, 10.323], [8.091, 10.324, 8.157], [1.19, 1.959, 7.094], [8.347, 3.175, 1.099]], "La": [[1.683, 2.126, 1.642], [7.421, 2.093, 9.182], [4.914, 8.524, 0.702], [10.098, 7.68, 2.289]], "N": [[1.296, 10.016, 1.591], [0.824, 6.552, 5.717], [3.398, 1.661, 4.925], [5.457, 2.159, 3.146], [3.602, 5.923, 0.644], [9.147, 0.363, 8.618], [3.872, 7.657, 4.992], [9.254, 7.502, 0.061], [1.506, 3.747, 4.562], [2.419, 2.78, 7.066], [1.882, 10.098, 4.625], [1.183, 1.123, 8.271], [9.635, 10.272, 4.923], [3.209, 9.431, 9.946], [9.039, 3.378, 10.62], [9.084, 5.15, 6.596], [7.763, 0.884, 3.459], [4.678, 10.29, 4.631], [9.003, 9.651, 2.402], [7.961, 5.843, 9.016], [3.289, 10.669, 7.24], [2.507, 7.973, 7.507], [3.763, 3.09, 0.774], [0.123, 9.347, 6.851], [0.474, 9.395, 9.632], [5.126, 7.087, 2.904], [7.79, 6.198, 3.239], [10.49, 7.065, 8.256], [4.115, 1.722, 9.236], [7.927, 9.206, 7.223], [6.736, 8.749, 4.049], [7.139, 4.051, 4.651], [3.462, 8.699, 2.727], [5.673, 4.496, 10.023], [0.472, 1.523, 5.934], [5.675, 4.585, 2.202], [1.254, 7.483, 0.345], [6.142, 10.418, 1.811], [4.45, 4.19, 4.991], [4.903, 8.538, 7.613], [6.409, 4.383, 7.201], [8.908, 7.603, 5.268], [10.101, 5.512, 3.919], [2.028, 6.187, 2.978]], "O": [[10.581, 1.509, 3.349], [6.317, 6.516, 5.584], [8.658, 3.766, 2.283], [6.731, 8.126, 9.492], [6.723, 10.51, 8.651], [0.877, 2.577, 10.422], [3.319, 0.593, 2.537], [7.258, 2.249, 1.044], [8.225, 2.563, 7.123], [0.796, 4.882, 0.778], [4.264, 5.895, 7.03], [6.765, 6.738, 0.814], [9.382, 3.298, 4.729], [10.533, 4.572, 8.89]], "Si": [[5.654, 3.739, 3.736], [6.503, 5.005, 8.764], [1.725, 9.228, 0.12], [5.399, 5.198, 6.074], [3.452, 7.087, 3.371], [6.364, 6.118, 2.305], [4.401, 1.027, 3.713], [1.108, 5.44, 4.258], [3.914, 7.438, 6.664], [3.006, 3.197, 5.455], [9.505, 5.618, 8.194], [10.633, 7.772, 9.846], [7.769, 7.052, 10.231], [6.654, 1.325, 2.253], [0.923, 7.677, 7.06], [2.93, 1.445, 8.12], [3.292, 0.042, 5.547], [9.839, 6.199, 5.485], [7.372, 7.245, 4.555], [10.624, 3.869, 10.351], [6.45, 8.95, 8.085], [4.958, 8.698, 3.999], [4.64, 4.571, 0.713], [0.046, 10.546, 8.482], [9.146, 9.093, 6.055], [0.493, 10.513, 5.526], [8.598, 4.537, 3.682], [0.125, 2.595, 4.672], [2.352, 9.946, 2.897], [1.994, 6.042, 1.011], [7.369, 9.879, 2.902], [9.339, 0.323, 3.415], [7.869, 3.848, 6.262], [3.404, 9.258, 8.272]]}}, "structure_relaxed_by_dft": {"cubic_cell_side_angstrom": 10.697, "positions_angstrom": {"B": [[3.985, 2.442, 10.324], [8.101, 10.316, 8.166], [1.185, 1.977, 7.113], [8.348, 3.174, 1.08]], "La": [[1.7, 2.161, 1.655], [7.42, 2.1, 9.165], [4.934, 8.532, 0.678], [10.117, 7.676, 2.31]], "N": [[1.289, 10.011, 1.608], [0.824, 6.57, 5.717], [3.428, 1.67, 4.965], [5.454, 2.167, 3.145], [3.592, 5.92, 0.656], [9.152, 0.356, 8.621], [3.886, 7.643, 4.998], [9.26, 7.479, 0.072], [1.511, 3.749, 4.561], [2.42, 2.799, 7.089], [1.875, 10.115, 4.64], [1.187, 1.122, 8.28], [9.638, 10.295, 4.935], [3.202, 9.437, 9.965], [9.034, 3.369, 10.601], [9.094, 5.155, 6.596], [7.77, 0.896, 3.432], [4.671, 10.295, 4.644], [9.004, 9.643, 2.428], [7.973, 5.805, 9.026], [3.295, 10.685, 7.262], [2.506, 7.986, 7.509], [3.786, 3.082, 0.778], [0.116, 9.358, 6.866], [0.469, 9.391, 9.644], [5.134, 7.106, 2.882], [7.799, 6.198, 3.235], [10.49, 7.067, 8.258], [4.151, 1.71, 9.244], [7.93, 9.208, 7.219], [6.733, 8.759, 4.045], [7.155, 4.056, 4.634], [3.472, 8.721, 2.744], [5.647, 4.517, 10.007], [0.476, 1.539, 5.946], [5.674, 4.589, 2.199], [1.245, 7.48, 0.344], [6.123, 10.425, 1.819], [4.456, 4.195, 4.998], [4.9, 8.541, 7.624], [6.423, 4.389, 7.188], [8.919, 7.618, 5.255], [10.108, 5.522, 3.915], [2.017, 6.205, 2.972]], "O": [[10.599, 1.504, 3.359], [6.331, 6.521, 5.581], [8.686, 3.754, 2.264], [6.746, 8.093, 9.482], [6.724, 10.499, 8.675], [0.878, 2.559, 10.441], [3.316, 0.612, 2.561], [7.247, 2.258, 1.027], [8.234, 2.562, 7.109], [0.785, 4.865, 0.789], [4.269, 5.898, 7.047], [6.768, 6.739, 0.811], [9.396, 3.314, 4.715], [10.557, 4.564, 8.891]], "Si": [[5.663, 3.748, 3.737], [6.481, 5.023, 8.745], [1.715, 9.231, 0.133], [5.403, 5.207, 6.077], [3.46, 7.099, 3.364], [6.368, 6.121, 2.304], [4.411, 1.036, 3.739], [1.112, 5.453, 4.264], [3.912, 7.44, 6.675], [3.008, 3.203, 5.477], [9.517, 5.609, 8.198], [10.628, 7.767, 9.854], [7.782, 7.019, 10.234], [6.644, 1.335, 2.242], [0.919, 7.687, 7.074], [2.935, 1.462, 8.143], [3.291, 0.046, 5.569], [9.843, 6.208, 5.486], [7.379, 7.256, 4.543], [10.624, 3.851, 10.351], [6.455, 8.943, 8.086], [4.955, 8.713, 3.999], [4.639, 4.575, 0.705], [0.045, 10.551, 8.498], [9.154, 9.106, 6.053], [0.489, 10.539, 5.547], [8.61, 4.532, 3.661], [0.128, 2.597, 4.678], [2.348, 9.963, 2.906], [1.983, 6.039, 1.01], [7.363, 9.887, 2.894], [9.34, 0.323, 3.421], [7.882, 3.855, 6.25], [3.398, 9.271, 8.288]]}}, "run_times": ["melt and quench on the learned potential PET-MAD-S 1.6 (with VASP's single points, to correct its pressure), 6 runs (100 to 102 atoms): 3,301 to 5,207 s each on 4 vCPUs (AMD EPYC, Intel Xeon).", "r²SCAN+rVV10 relaxation in VASP, 6 runs (100 to 102 atoms): 283 to 1,600 s each on 16 vCPUs (AMD EPYC).", "r²SCAN response to a field in VASP, 4 runs (100 to 102 atoms): 925 to 1,913 s each on 16 vCPUs (AMD EPYC, Intel Xeon).", "r²SCAN+rVV10 force constants in VASP, 4 runs (100 to 102 atoms): 464 to 553 s each on 16 vCPUs (AMD EPYC, Intel Xeon).", "r²SCAN+rVV10 elastic constants in VASP, 6 runs (100 to 102 atoms): 576 to 1,379 s each on 16 vCPUs (AMD EPYC, Intel Xeon).", "HSE06 levels in VASP, 4 runs (100 to 102 atoms): 123 to 154 s each on 16 vCPUs (AMD EPYC).", "r²SCAN optical spectrum in VASP, 4 runs (100 to 102 atoms): 387 to 840 s each on 16 vCPUs (AMD EPYC, Intel Xeon)."]}